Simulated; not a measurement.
{"material": "amorphous Bi₅₈W₁₈Nb₁₂Ta₁₂ oxide", "nominal_atomic_percent": {"Bi": 19.27, "Nb": 3.99, "O": 66.78, "Ta": 3.99, "W": 5.98}, "how_its_cells_were_made": "The learned potential PET-MAD-S 1.6 cooled 6 melts of about 100 atoms (starting temperature 3500 to 3900 K) at 76 to 86 K/ps, with its pressure corrected to DFT's, to 45% of their starting temperature, and then to 300 K in a few ps. VASP, in r²SCAN+rVV10 without spin, then relaxed each glass's atoms and volume at 0 K. Springs kept the hot anions from pairing. So fast a quench leaves more disorder than a real glass has, and the composition may really crystallise or unmix.", "cell": "Number 2 of 5. One cell's values scatter about the glass's.", "atoms_in_the_cell": {"Bi": 18, "Nb": 4, "O": 65, "Ta": 4, "W": 6}, "structure": {"method": "A learned potential's quench, last relaxed in r²SCAN+rVV10 by our DFT code.", "cubic_cell_side_angstrom": 11.741, "positions_angstrom": {"Bi": [[8.5, 9.41, 3.51], [3.58, 0.08, 3.27], [2.19, 3.23, 9.0], [10.4, 1.42, 2.96], [9.78, 6.31, 2.54], [10.51, 11.3, 11.51], [6.08, 4.32, 8.48], [4.68, 2.05, 0.25], [4.83, 0.55, 8.81], [1.44, 6.27, 11.68], [8.0, 8.42, 11.64], [5.09, 8.39, 2.6], [5.23, 4.07, 3.37], [8.27, 11.68, 7.26], [6.95, 6.78, 5.43], [11.04, 5.48, 8.84], [1.79, 3.22, 2.84], [0.27, 8.4, 6.45]], "Nb": [[4.2, 9.69, 11.34], [7.02, 11.54, 1.27], [5.61, 8.87, 8.16], [4.5, 6.44, 10.58]], "O": [[5.52, 3.27, 5.45], [4.88, 8.9, 6.39], [9.55, 2.8, 4.85], [3.76, 5.64, 0.3], [0.97, 3.58, 0.76], [8.47, 10.52, 0.01], [4.86, 0.35, 5.07], [8.71, 6.57, 8.0], [11.06, 10.69, 2.19], [2.32, 10.22, 10.84], [1.65, 10.01, 3.76], [2.99, 3.71, 6.64], [9.73, 0.84, 9.94], [10.13, 9.06, 7.33], [0.02, 6.54, 7.17], [5.87, 3.85, 1.18], [10.79, 5.38, 0.29], [7.43, 1.26, 0.18], [6.56, 8.72, 4.34], [5.32, 8.15, 11.5], [7.48, 1.69, 6.36], [5.46, 0.44, 2.14], [0.81, 1.49, 8.9], [10.2, 1.0, 7.15], [11.68, 10.27, 9.54], [11.12, 8.35, 4.01], [5.26, 7.17, 8.67], [9.43, 8.2, 1.66], [2.95, 7.66, 10.52], [7.42, 8.7, 6.99], [5.76, 6.03, 3.8], [8.02, 5.76, 1.46], [9.51, 8.28, 9.98], [5.91, 11.02, 7.32], [3.33, 1.02, 7.17], [6.57, 3.32, 10.32], [8.79, 3.54, 11.6], [7.26, 9.09, 9.33], [1.25, 5.18, 9.85], [7.21, 3.25, 3.51], [0.77, 1.5, 3.1], [4.42, 9.82, 9.25], [3.17, 2.22, 4.46], [10.53, 1.49, 0.76], [7.86, 4.62, 6.05], [0.95, 8.26, 1.55], [0.35, 7.77, 10.46], [4.52, 9.95, 3.9], [11.07, 3.11, 10.4], [6.51, 5.92, 10.81], [5.39, 11.1, 11.43], [4.28, 4.87, 9.46], [1.74, 8.82, 8.08], [5.15, 2.54, 7.86], [8.94, 3.04, 8.83], [3.29, 2.23, 1.79], [8.27, 11.69, 2.57], [6.83, 9.5, 1.85], [8.6, 7.1, 4.17], [7.57, 10.91, 5.22], [10.4, 3.5, 2.24], [3.72, 9.73, 1.4], [11.45, 3.72, 7.77], [7.11, 0.9, 9.11], [3.36, 2.06, 10.35]], "Ta": [[10.83, 2.07, 8.52], [7.25, 4.62, 0.21], [5.74, 10.41, 5.43], [8.16, 2.02, 10.19]], "W": [[0.33, 9.33, 2.82], [10.92, 3.57, 0.41], [1.26, 9.17, 9.77], [7.87, 3.06, 5.23], [8.76, 8.28, 8.3], [3.97, 2.37, 6.12]]}}, "density": {"method": "The volume that VASP's r²SCAN+rVV10 gave after the learned potential's quench.", "known_error": "It was 4% from the measured density (root mean square) in 45 oxide glasses and dense films.", "g_per_cm3": 7.18}, "thermal_conductivity": {"method": "Calculated by the harmonic theory of Allen and Feldman, in r²SCAN+rVV10 without spin, by our plane-wave PAW DFT code. That relaxed the cell's atoms again at its volume, to 0.003 eV/Å, and found its force constants by perturbation theory, at 500 eV and Γ. They were interpolated to 4×4×4 wavevectors, with the long-ranged forces of the Born charges. A mode's diffusivity sums its couplings to the others by the heat flux, and we gave that sum's delta function a Gaussian's standard deviation of 0.93 meV, which is four spacings of the lower half of the modes. The modes have Bose–Einstein statistics, and the structure is frozen at every temperature. Anharmonicity, the long free paths of sound waves, any electrons' heat and a film's interfaces are left out.", "known_error": "It usually reads low, and it failed its check on films. For about 55 bulk oxide glasses at room temperature, it gave a median 0.8 of the measured value, and 0.65 to 1.1 for eight in ten. About a quarter of those were measured as diffusivities, which we multiplied by our own heat capacities. For 19 oxide and nitride films the median was 0.8 too, but that range was 0.5 to 1.6, and it predicted the changes between one laboratory's films no better than assuming none. In–Zn and In–Ga–Zn oxides read 0.45 to 0.75, and no oxide of Hf or Zr could be checked. Other temperatures are nearly unchecked, and the cold values can be much lower still, as Si₃N₄'s was at 100 K.", "at_300_k_w_per_m_k": 0.447, "along_x_y_and_z_at_300_k_w_per_m_k": [0.416, 0.428, 0.498], "by_temperature_w_per_m_k": {"100 K": 0.248, "150 K": 0.323, "200 K": 0.377, "250 K": 0.418, "300 K": 0.447, "400 K": 0.486, "500 K": 0.508, "600 K": 0.521}}, "dielectric_response": {"method": "Perturbation theory in r²SCAN+rVV10 by our DFT code, on a shifted 2×2×2 mesh, with the ions' part from the harmonic modes at Γ. One soft mode can dominate that part in a cell.", "known_error": "These weren't themselves checked against measurements. In 356 oxide cells both constants were a median 2% above those of a method in VASP, whose static constant erred by about 25% against measured oxides. That one was 1.6 to 1.8 times too high for five of nine films with much La or Zr, and only 0.4 to 0.6 of the four highest measured constants, those of Nb₂O₅, SrTa₂O₆, LaLuO₃ and a bismuth borate.", "electronic_dielectric_constant": 4.37, "static_dielectric_constant": 21.8, "mean_born_charges_e": {"Bi": 4.16, "Nb": 5.68, "O": -2.33, "Ta": 5.72, "W": 5.16}}, "notes_on_the_results": {"remarks": ["One melt gave no relaxation. The relaxation stalled."]}, "run_times": ["r²SCAN+rVV10 relaxation, perturbation theory with a field and Allen–Feldman sums in our DFT code (97 atoms): 976 s on 16 vCPUs (AMD EPYC)."]}